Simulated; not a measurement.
{"formula": "KNaIn2Br8", "space_group": "I-4m2", "property": "orbital make-up of the electronic states", "method": {"name": "r²SCAN+rVV10, with Löwdin's projections of the states", "program": "our DFT code", "known_error": "In our tests on 61 crystals, our DFT code and VASP agreed within 0.05 eV on a centre and 1 point on a share nine times in ten, but another choice of orbitals often changes a share by 10 to 60% of itself, and typically moves a centre by 0.1 eV, or by 0.3 for an early metal's d and 0.7 for a metal's p."}, "notes": ["Our DFT code projects the states on free atoms' orbitals, made orthogonal by Löwdin's method, and our own script averages over energy, so counts and shares are approximate.", "A shell's centre is the mean energy of the middle 80% of its filled states, over all its element's atoms, and its marks are the means around their 10% and 90% points. Its count includes its share of the bonds, so a formally empty shell has one too.", "Energies are from the valence-band top, and states are counted down to −17 eV. A shell may have gaps between its marks, so its centre is a mean and needn't be a level. Weight in a distant band can pull a mark far out, and the centre too.", "The shares of the highest filled and the lowest empty state are means over any states that are degenerate with them. Those within 0.3 eV can differ, since a flatter band nearby can outweigh that state.", "The rest of the states lies in shells that aren't named, such as most elements' outer s, or in no orbital, as between the atoms. Most metals' empty p shells aren't projected on, so their neighbours' counts and shares take in part of that weight.", "These states are calculated without spin–orbit coupling, which would split Br 4p and In 5p.", "The remaining notes are on the crystal's structure and ground state.", "The gap of a halide in r²SCAN+rVV10 is typically 25 to 35% too narrow, by our tests."], "structure": {"cell": {"a": 10.168, "c": 8.651}, "sites": [["K", "2a", 0, 0, 0], ["Na", "2c", 0, 0.5, 0.25], ["In", "2b", 0, 0, 0.5], ["In", "2d", 0, 0.5, 0.75], ["Br", "8i", 0.1955, 0, 0.6786], ["Br", "8i", 0.3129, 0, 0.0607]], "relaxed_in": "r²SCAN+rVV10", "starting_structure": "a calculated one from the Alexandria database"}, "values": {"filled_shells": {"K 3p": {"electrons_per_atom": 6.0, "centre_eV": -11.57, "lower_mark_eV": -11.6, "upper_mark_eV": -11.5}, "In 5s": {"electrons_per_atom": 0.9, "centre_eV": -5.52, "lower_mark_eV": -13.6, "upper_mark_eV": -4.1}, "In 5p": {"electrons_per_atom": 1.4, "centre_eV": null, "lower_mark_eV": null, "upper_mark_eV": -1.2}, "Br 4p": {"electrons_per_atom": 5.4, "centre_eV": -0.91, "lower_mark_eV": -2.7, "upper_mark_eV": -0.1}}, "shares_within_0.3_eV_of_the_valence_band_top_percent": {"Br 4p": 99, "the rest": 1}, "shares_within_0.3_eV_of_the_conduction_band_bottom_percent": {"In 5s": 42, "Br 4p": 29, "In 5p": 1, "the rest": 28}, "shares_of_the_highest_filled_state_percent": {"Br 4p": 98, "the rest": 2}, "shares_of_the_lowest_empty_state_percent": {"In 5s": 41, "Br 4p": 26, "the rest": 33}}, "ground_state": {"method": "r²SCAN+rVV10", "program": "our DFT code", "energy_above_hull_meV_per_atom": 77, "magnetic_order": "none"}, "notes_on_the_results": {"notes": ["Part of In 5p lies far down, among the s bands, which pull its lower mark down to −13.7 eV, and can pull its centre too, which comes out at −5.17 eV, so neither is given as a value.", "The highest energy at which K 3p holds most of the states is −11.50 eV, and the next band begins 6.80 eV above that."]}, "run_times": {"this_property": ["Our DFT code, r²SCAN+rVV10 single point with density of states (12 atoms, 4×4×4 k-mesh, 9×9×9 k-mesh for the density of states): 49 s on 16 vCPUs (Intel Xeon)."]}}